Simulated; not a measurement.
{"formula": "Hf3PtAl3Si2", "space_group": "P-62m", "property": "Bader charges", "method": {"name": "r²SCAN, with Bader's analysis of the density", "program": "our DFT code", "known_error": "In our tests on over 100 crystals, our DFT code's and VASP's mean charges of an element differed by 0.01 e in the median, and by about 0.3 e at most, in perchlorates, where our DFT code's match a calculation with all the electrons."}, "notes": ["A Bader charge is not an oxidation state: in a salt it's usually smaller, and in an alloy it also counts how the atoms share the space.", "Our own script averages the atoms' charges, and gives any maximum of the density on a bond between two like atoms of a non-metal or metalloid to those atoms.", "Electrons between the atoms, as in an electride, count as an atom's unless the density has a maximum there.", "The values leave out spin–orbit coupling."], "values": {"mean_charges_e": {"Hf": 1.42, "Pt": -3.89, "Al": 1.62, "Si": -2.62}, "mean_basin_volumes_Å3": {"Hf": 14.7, "Pt": 31.1, "Al": 7.7, "Si": 25.7}}, "structure": {"cell": {"a": 6.704, "c": 3.849}, "sites": [["Hf", "3f", 0.4114, 0, 0], ["Pt", "1a", 0, 0, 0], ["Al", "3g", 0.7504, 0, 0.5], ["Si", "2d", "1/3", "2/3", 0.5]], "relaxed_in": "r²SCAN", "starting_structure": "a calculated one from the Alexandria database"}, "ground_state": {"method": "r²SCAN", "program": "our DFT code", "energy_above_hull_meV_per_atom": 98, "magnetic_order": "none"}, "run_times": {"this_property": ["Our DFT code, r²SCAN single point with Bader charges (9 atoms, 832 k-points): 47 s on 4 vCPUs (Intel Xeon)."]}}